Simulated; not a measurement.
{"formula": "NiAu3", "space_group": "I4/mmm", "property": "relaxed structure and formation energy", "method": {"name": "r²SCAN", "program": "our DFT code", "known_error": "On magnetic metals in our tests, it missed measured formation enthalpies by 0.08 eV per atom and volumes by 2% on average. Its competing phases and elements may have used any of our builds. Put on one zero, their energies agreed within 0.13 meV per atom in nine of ten, but about one magnetic run in fifty ended in another state."}, "notes": ["A learned potential took the relaxation's first steps, and DFT finished it. No distortion of lower symmetry was looked for, except any that an order of spins or orbitals brings, so the crystal may be unstable against one.", "The values with spin–orbit coupling rest on a further run, with no atom moved and the spins started along c. All the others leave it out. In our tests on six compounds, our DFT code and VASP differed by 0.01 eV per atom on average in the coupling's effect on the formation energy.", "The hull is built from a list of measured and predicted phases of these elements, in the same method. Most of those were relaxed by a learned potential and then loosely by DFT, which in a few left the potential's cell as it was.", "In our tests the cohesive energies of 22 transition metals missed by 0.4 eV per atom on average, and a compound carries its elements' errors in proportion.", "The states at the Fermi level are averaged over about 0.1 eV.", "A label such as Au1 counts that element's sites, in the structure's order.", "The formation energy is relative to ferromagnetic fcc Ni and fcc Au."], "caution": "Some of these results are doubtful; see the notes after them.", "values": {"formation_energy_eV_per_atom": 0.097, "energy_above_hull_meV_per_atom": 97, "cohesive_energy_eV_per_atom": 3.63, "band_gap_eV": 0.0, "states_at_fermi_level_per_eV_per_atom": 0.39, "unenhanced_sommerfeld_coefficient_mJ_per_K2_per_mol_of_atoms": 0.92, "density_g_per_cm3": 17.02, "volume_Å3_per_atom": 15.84, "magnetic_order": "antiferromagnetic", "kind_of_order_is_decided_in_this_method": true, "net_moment_μB_per_formula_unit": 0.0, "formation_energy_with_spin_orbit_eV_per_atom": 0.079, "band_gap_with_spin_orbit_eV": 0.0, "states_at_fermi_level_with_spin_orbit_per_eV_per_atom": 0.4, "dimensions_of_bonding": 3, "is_polar": false, "nearest_neighbours_Å": {"Ni–Au": 2.8, "Au–Au": 2.81}, "neighbours": {"Ni": "12 Au (4 at 2.80, 4 at 2.82 and 4 at 2.83 Å) [cuboctahedron]", "Au1": "8 Au (4 at 2.81 and 4 at 2.83 Å) and 4 Ni at 2.82 Å [cuboctahedron]", "Au2": "4 Ni at 2.80 Å and 8 Au (4 at 2.81 and 4 at 2.83 Å) [cuboctahedron]", "Au3": "8 Au at 2.81 Å and 4 Ni at 2.83 Å [cuboctahedron]"}, "shortest_distances_of_other_pairs_Å": {"Ni–Ni": 3.98}, "lowest_mixture_of_other_formulas": [{"formula": "Au", "share_of_atoms": 0.75}, {"formula": "Ni", "share_of_atoms": 0.25}], "energy_above_that_mixture_meV_per_atom": 97}, "structure": {"cell": {"a": 4.009, "c": 15.774}, "sites": [["Ni", "4e", 0, 0, 0.126], ["Au", "4c", 0, 0.5, 0], ["Au", "4d", 0, 0.5, 0.25], ["Au", "4e", 0, 0, 0.3753]], "relaxed_in": "r²SCAN", "before_relaxation": {"source": "a calculated one from the Alexandria database", "space_group": "I4/mmm", "cell": {"a": 4.035, "c": 16.084}, "sites": [["Ni", "4e", 0, 0, 0.1261], ["Au", "4c", 0, 0.5, 0], ["Au", "4d", 0, 0.5, 0.25], ["Au", "4e", 0, 0, 0.3752]]}}, "notes_on_the_results": {"notes": ["Another structure of this formula, one from Alexandria in space group P4/mmm, lies 43 meV per atom below the crystal. That structure has a formation energy of 0.054 eV per atom and 15.7 Å³ per atom, and is listed with 4 atoms in its primitive cell. On its own mesh of k-points, that structure's gap is zero in r²SCAN.", "Only some starts reach its moments, and DFT often gives such a metal moments that the real one lacks, so this one's may not be real."]}, "run_times": {"relaxation_and_ground_state": ["The learned potential PET-OMat, first guess at the structure, which DFT may not use (8 atoms): 9 s on 4 vCPUs (AMD EPYC).", "Our DFT code, r²SCAN single point, 10 runs (8 atoms): from 11 s (392 k-points, light settings) to 55 s (400 k-points, spin-polarised, light settings) on 4 vCPUs (Intel Xeon), summing to 3.6 min.", "Our DFT code, r²SCAN single point, 7 runs (16 atoms, spin-polarised): from 9 s (196 k-points, light settings) to 56 s (288 k-points, light settings) on 16 vCPUs, summing to 3.0 min.", "Our DFT code, r²SCAN relaxation, 2 runs (8 atoms, 400 k-points, 6 steps): 19 to 27 s each on 4 vCPUs (Intel Xeon).", "Our DFT code, r²SCAN relaxation, 2 runs (5 steps): 7 s (8 atoms, 800 k-points) and 29 s (16 atoms, 400 k-points, spin-polarised) on 16 vCPUs (AMD EPYC).", "Our DFT code, r²SCAN single point with band energies (16 atoms, 400 k-points, bands at 168 k-points, spin-polarised): 1.9 min on 16 vCPUs (Intel Xeon).", "Our DFT code, r²SCAN single point with density of states (16 atoms, 72 k-points, 576-point k-mesh for the density of states, spin-polarised): 38 s on 16 vCPUs (Intel Xeon).", "Our DFT code, r²SCAN+SOC single point with density of states (16 atoms, 72 k-points, 576-point k-mesh for the density of states): 3.6 min on 16 vCPUs (Intel Xeon).", "Together these used 2.9 vCPU-hours."]}}